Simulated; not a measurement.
{"material": "amorphous Zn₀.₇Al₀.₃O₁.₁₅ on GaN", "family": "amorphous insulators on GaN and silicon carbide", "design": {"channel": "GaN", "host": "Zn", "guest": "Al", "share": 0.3, "nitrogen": 0}, "what": "band alignment of amorphous Zn₀.₇Al₀.₃O₁.₁₅ on GaN(0001)", "method": "The line-up is the mean of 10 stacks in r²SCAN, and the insulator's edges are the median of 6 vibrating cells in dielectric-dependent PBE0. All were quenched with the learned potential PET-MAD. The channel's edges are HSE06's, with spin–orbit coupling. The code is our DFT code, but for the channel's lattice and spin–orbit shift and the permittivity, which are VASP's. The interfaces are abrupt, with no interlayer. A stack has a gap if r²SCAN gives it over 0.3 eV at its one k-point. The others are averaged in, and the barriers are unsound if they are the majority. The optical permittivity is from r²SCAN in VASP.", "check_against_measurements": {"summary": "Barriers for holes were compared with 18 photoemission values from three groups, mostly of simple oxides on GaN. A change of insulator within one group's values was 0.63 eV off, against 1.03 eV for predicting no change, but among the metal oxides alone it was hardly better than predicting no change. Barriers for electrons failed the same check (1.6 eV off, no better than no change), and oxynitrides, the interface's own dipole and the other properties are unchecked.", "properties": {"barrier for holes": {"bar": "missed, with an error in a change of 0.63 eV, where 0.5 was allowed and predicting no change gives 1.03", "least_change_taken_as_resolved": "0.65 eV"}}, "failed": {"barrier for electrons": "an error in a change of 1.63 eV, against a bar of 0.50 and 1.60 for predicting no change"}}, "known_limit": "Against 12 measured cases on GaN and SiC, ten of this method's conduction edges were within about 0.8 eV, as often high as low. MgO's was about 3 eV too low, and that of an oxide of Al and Ti 1.5 eV too high. So a change in the barrier for electrons between insulators was no better than predicting none.", "caveats": ["By our own rule, a cell is partly crystallised if its cations' strongest Bragg peak is over half a perfect crystal's. Glassy ones have 0.15 to 0.4 of it, and some lie between.", "The hybrid's gaps of these glasses can miss those of real films by about 2 eV either way. Silica's is 9.9 eV against a measured 8.9 (Afanas'ev and Stesmans, 2000), and MgO's barriers on GaN are 2.3 eV for holes and 0.1 for electrons, against a measured 1.2 and 2.8 (Supardan and colleagues, 2019)."], "against_photoemission": "This very pair wasn't compared. In the check's ZnO on GaN, the barrier for holes is 0.71 eV below one group's measured value. This design may miss by another amount.", "percent_of_stacks_with_a_gap": 100.0, "channel_gap_ev": 3.154, "values": {"electron_barrier_ev": 0.379, "hole_barrier_ev": 0.919, "insulator_gap_ev": 4.452, "density_g_cm3": 4.321, "optical_permittivity": 3.267}, "standard_errors_of_sampling": {"electron_barrier_ev": 0.126, "hole_barrier_ev": 0.151, "insulator_gap_ev": 0.128, "density_g_cm3": 0.093, "optical_permittivity": 0.068}, "partly_crystallised_but_counted_with_the_rest": {"stacks": "0 of 10", "cells_of_the_glass": "0 of 6"}, "definitions": "The barrier for holes is the channel's valence edge less the insulator's, and that for electrons is the insulator's conduction edge less the channel's. By our own rule, the glass's valence edge passes over one filled level for every 20 anions, which in oxides usually puts it 0.2 to 0.7 eV under the highest, and with nitrogen can put it further. Its conduction edge passes over up to as many empty levels that are spread over fewer than ten atoms.", "run_times": ["r²SCAN and HSE06 on the channel's crystal in our DFT code (4 atoms): 11 s on 16 vCPUs (Intel Xeon).", "melt, quench and vibrations of the glass with PET-MAD, 6 runs (129 atoms): 1,602 to 2,040 s each on 4 vCPUs (AMD EPYC, Intel Xeon).", "r²SCAN relaxation of the glass in our DFT code, 6 runs (129 atoms): 251 to 1,633 s each on 16 vCPUs (Intel Xeon).", "levels of the glass in our DFT code, once with HSE06 and twice with dielectric-dependent PBE0, 6 runs (129 atoms): 436 to 1,385 s each on 16 vCPUs (Intel Xeon).", "melt and quench of the insulator on the channel with PET-MAD, 10 runs (319 atoms): 819 to 1,285 s each on 16 vCPUs (AMD EPYC, Intel Xeon).", "r²SCAN relaxation of the stack in our DFT code, 10 runs (409 atoms): 409 to 1,229 s each on 16 vCPUs (Intel Xeon)."]}